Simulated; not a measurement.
{"formula": "In2TeO6", "space_group": "P321", "property": "point defect", "of": {"defect": "O vacancy", "site": ["O", "6g", 0.1285, 0.5887, 0.2677]}, "method": {"name": "HSE06 supercell at one k-point, with the atoms held where r²SCAN left them after a search in PBEsol, and corrected for its size", "program": "VASP 6.6.1, with our DFT code for the band gap and the permittivities, and pydefect 0.10.1 for the correction", "known_error": "Seven anion vacancies' levels were 0.5 eV from measured ones on average."}, "notes": ["VASP then ran HSE06 on three of the defect's structures and on the perfect cell, with the atoms held. Those are the states that were stable in r²SCAN or might become so, and the hybrid hasn't tested any other charge. The valence-band top is the perfect cell's highest level, moved by r²SCAN's step from its k-point to the true top, and the gap of 3.1 eV is HSE06's by our DFT code. These values leave out spin–orbit coupling, which hardly changes the ground state's gap.", "The remaining notes are on the crystal's structure and ground state.", "The gap of an oxide of Zn, Cd, In or tetravalent Sn in r²SCAN is often half the real one."], "caution": "Some of these results are doubtful; see the notes after them.", "structure": {"cell": {"a": 8.923, "c": 4.845}, "sites": [["In", "3e", 0.3698, 0, 0], ["In", "3f", 0.7065, 0, 0.5], ["Te", "1a", 0, 0, 0], ["Te", "2d", "1/3", "2/3", 0.4913], ["O", "6g", 0.0864, 0.2059, 0.2194], ["O", "6g", 0.1285, 0.5887, 0.2677], ["O", "6g", 0.2206, 0.46, 0.7148]], "relaxed_in": "r²SCAN", "starting_structure": "a calculated one from the Materials Project"}, "values": {"host_band_gap_eV": 3.09, "stable_charges": [2, 1, 0], "further_charges_may_be_stable": true, "transition_levels": [{"charges": "+2/+1", "above_valence_band_eV": 2.07, "below_conduction_band_eV": 1.02}, {"charges": "+1/0", "above_valence_band_eV": 2.21, "below_conduction_band_eV": 0.88}]}, "ground_state": {"method": "r²SCAN", "program": "our DFT code", "energy_above_hull_meV_per_atom": 0, "magnetic_order": "none"}, "notes_on_the_results": {"notes": ["Charges from +2 to 0 were calculated, in a supercell of 81 atoms whose images lie 10.2 Å apart. There, at one mean-value k-point, away from Γ, VASP relaxed eight defect structures with PBEsol, and then, with r²SCAN, the best at each charge that the defect held. A relaxation stops, often at its first step in the second functional, once it is predicted to gain under 4 meV more in the first or 8 meV in the second, and that gain is counted. One that runs out of steps may have up to 50 meV left. The size correction (after Kumagai and Oba) uses a static permittivity of 11.3 to 11.7 by axis. Of three sites it is on the one that is lowest at a charge of +2, by 0.06 and 0.23 eV in PBEsol. Its other charges were started only there, and on another site its levels may differ.", "As the Fermi level rises through the gap, the defect's charge goes from +2 to +1, then 0. (+2/+1) lies 2.07 eV above the valence-band top and 1.02 eV below the conduction-band bottom. (+1/0) lies 2.21 eV above the valence-band top and 0.88 eV below the conduction-band bottom. No negative state was found to be stable in the gap.", "Counting from the valence-band top, the study from r²SCAN's energies, in the same gap, has (+2/+1) at 2.00 eV; (+1/0) at 2.19 eV.", "At a charge of +2, its nearest Te (at first 1.93 Å away) moves about 0.25 Å outwards, and its 2 nearest In (at first 2.14 to 2.21 Å away) move about 0.25 Å outwards. At a charge of +1, with one unpaired electron and 85% of the atoms' spin on one Te and four O, its nearest Te (at first 1.93 Å away) moves by under 0.05 Å on average, and its 2 nearest In (at first 2.14 to 2.21 Å away) move about 0.2 Å outwards. At a charge of 0, its nearest Te (at first 1.93 Å away) moves about 0.2 Å inwards, and its 2 nearest In (at first 2.14 to 2.21 Å away) move about 0.15 Å outwards.", "No run was made at a negative charge, since the search stops where PBEsol shows no level of the defect's own for more electrons, so such a state isn't ruled out.", "The charge +1 is stable by only 0.07 eV, which is within this method's error, so it may not be stable at all. HSE06 often makes so wide a gap too narrow, by a few tenths of an eV or, in the widest, by over 2 eV, so levels may lie further from one edge or both than is given, and one just inside the true gap may be missed.", "The remaining notes are on the crystal's structure and ground state.", "An estimate puts this formula's other structure higher. It rests on a stored DFT result in our DFT code's r²SCAN+rVV10, shifted by a fit to the scale of our DFT code's r²SCAN. Only the shift depends on a structure that a learned potential relaxed."]}, "run_times": {"this_property": ["Our DFT code, r²SCAN single point (27 atoms, 36 k-points): 20 s on 4 vCPUs (Intel Xeon 6975P-C).", "Our DFT code, HSE06 single point with band energies (27 atoms, 36 k-points, bands at 1 k-point): 66 s on 16 vCPUs (AMD EPYC).", "Our DFT code, r²SCAN single point with band energies (27 atoms, 72 k-points, bands at 4 k-points): 27 s on 4 vCPUs (Intel Xeon 6975P-C).", "Our DFT code, r²SCAN DFPT Γ-point phonons, permittivity and Born charges with their ground state (27 atoms, 45 k-points, further k-points of its own for the field's response): 2.2 min on 16 vCPUs (AMD EPYC).", "pydefect, finite-size charge corrections, 10 runs: 2 to 4 s each on 4 vCPUs, summing to 27 s.", "Its runs, timed or not, include those on the perfect crystal, and the semilocal search for the defect's structures."]}}